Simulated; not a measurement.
{"formula": "V6WCr5", "space_group": "Cmmm", "property": "plasma frequency and Fermi velocity", "method": {"name": "r²SCAN", "program": "The DFT code and BoltzTraP2 26.3.1", "known_error": "In our tests on 28 metals, its plasma frequencies missed the measured ones by 13% in the median and were mostly too high, most of all in the magnets Fe and FeSn, at 1.7 and 2.6 times the measured."}, "notes": ["BoltzTraP2 interpolated the bands from 4048 irreducible k-points. The sums over the Fermi surface are at 300 K, without spin–orbit coupling. The plasma frequency is Drude's, unscreened. All electrons are taken to have one mean free path λ, which isn't calculated. Correlations that make electrons heavier are left out.", "These are the figures of the magnetic order that is given, and can change much with that order.", "The remaining notes are on the crystal's structure and ground state.", "r²SCAN puts the magnetic metals Cr, Fe and Co too low in energy beside many of their compounds, so one that has been made can seem unstable, most of all where that element is among its competing phases.", "r²SCAN can give a metal moments that are too large, or that the real one lacks, and can choose the wrong order."], "values": {"plasma_frequency_eV": 5.33, "rms_fermi_velocity_1e5_m_per_s": 3.68, "resistivity_times_mean_free_path_1e-16_ohm_m2": 7.05, "lowest_plasma_frequency_eV": 4.83, "highest_plasma_frequency_eV": 6.15, "resistivity_times_mean_free_path_along_best_axis_1e-16_ohm_m2": 5.37, "resistivity_times_mean_free_path_along_worst_axis_1e-16_ohm_m2": 8.46, "spin_polarisation_of_current_percent": -20}, "structure": {"cell": {"a": 4.184, "b": 12.579, "c": 5.92}, "sites": [["V", "4k", 0, 0, 0.2566], ["V", "8n", 0, 0.331, 0.2537], ["W", "2b", 0.5, 0, 0], ["Cr", "2c", 0.5, 0, 0.5], ["Cr", "4i", 0, 0.169, 0], ["Cr", "4j", 0, 0.1674, 0.5]], "relaxed_in": "r²SCAN", "starting_structure": "a calculated one from the Alexandria database"}, "ground_state": {"method": "r²SCAN", "program": "dft", "energy_above_hull_meV_per_atom": 59, "magnetic_order": "ferrimagnetic"}, "notes_on_the_results": {"notes": ["The plasma frequency is 6.15 eV along c, 4.89 along b and 4.83 along a, with a root mean square of 5.33.", "The resistivity times λ is 5.37 × 10⁻¹⁶ Ω m² along c, 8.28 along a and 8.46 along b, with a harmonic mean of 7.05.", "The mean plasma frequency is 3.37 eV for the majority spin and 4.12 eV for the minority spin, which add in squares. In these sums the two spins have 0.37 and 0.67 states per eV and atom, with root-mean-square velocities of 3.91 and 3.55 × 10⁵ m/s. With one relaxation time, the current's spin polarisation is 20%, in favour of the minority spin."]}, "run_times": {"this_property": ["r²SCAN single point with band energies, 19 runs (12 atoms, 560 k-points, spin-polarised): from 25 s (bands at 99 k-points) to 63 s (bands at 506 k-points) on 16 vCPUs, summing to 13 min.", "BoltzTraP2, band interpolation and Boltzmann transport, 4 runs (12 atoms): from 7 s (22 bands, 99 irreducible k-points) to 19 s (23 bands, 1,530 irreducible k-points) on 4 vCPUs (Intel Xeon), summing to 44 s.", "BoltzTraP2, band interpolation and Boltzmann transport (12 atoms, 23 bands, 4,048 irreducible k-points): 73 s on 32 vCPUs (AMD EPYC).", "Together these used 4.2 vCPU-hours."]}}